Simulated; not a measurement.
{"formula": "AlSiSe", "space_group": "R-3m", "property": "Bader charges", "method": {"name": "r²SCAN+rVV10, with Bader's analysis of the density", "program": "our DFT code", "known_error": "In our tests on over 100 crystals, our DFT code's and VASP's mean charges of an element differed by 0.01 e in the median, and by about 0.3 e at most, in perchlorates, where our DFT code's match a calculation with all the electrons."}, "notes": ["A Bader charge is not an oxidation state: in a salt it's usually smaller, and in an alloy it also counts how the atoms share the space.", "Our own script averages the atoms' charges, and gives any maximum of the density on a bond between two like atoms of a non-metal or metalloid to those atoms.", "The remaining notes are on the crystal's structure and ground state.", "The gap in r²SCAN+rVV10 is typically 20 to 30% too narrow, by our tests."], "values": {"mean_charges_e": {"Al": 2.07, "Si": -0.58, "Se": -1.49}, "mean_basin_volumes_Å3": {"Al": 7.5, "Si": 24.7, "Se": 38.0}}, "structure": {"cell": {"a": 3.802, "c": 33.659}, "sites": [["Al", "6c", 0, 0, 0.2508], ["Si", "6c", 0, 0, 0.1787], ["Se", "6c", 0, 0, 0.3831]], "relaxed_in": "r²SCAN+rVV10", "starting_structure": "a calculated one, made by putting other elements into a structure from the Materials Project or the Crystallography Open Database and relaxing it with the learned potential PET-OMat"}, "ground_state": {"method": "r²SCAN+rVV10", "program": "our DFT code", "energy_above_hull_meV_per_atom": 0, "magnetic_order": "none"}, "run_times": {"this_property": ["Our DFT code, r²SCAN+rVV10 single point with Bader charges (6 atoms, 338 k-points): 11 s on 4 vCPUs (AMD EPYC)."]}}